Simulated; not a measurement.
{"series": "Ti(CH3)Cl3* + H* → Ti(CH3)Cl2* + HCl* on Al₃Ti(110)", "what_changes": "the layer that covers the face", "about": "These values are gathered from the members' own records, and the series may have further members that aren't given here. A pair of members is compared in the methods that have both. The methods disagree on it if two put it in opposite orders, each by more than any stated margin, and it's otherwise too close to tell if one is within that margin. Signs are counted likewise. A percentage is null where the mean size is within the margin. Agreement between methods doesn't show that they're right.", "quantities": [{"quantity": "the top above the reactants, in eV", "methods_and_checks": ["Plane-wave PAW DFT. rev-vdW-DF2 made the structures and vibrations, from starts that learned potentials proposed, and r²SCAN+rVV10, optB88-vdW and RPBE are single points on those structures. optB88-vdW is close kin to rev-vdW-DF2, so their agreement shows little. RPBE has no dispersion, so it binds large fragments too weakly, to the slab and to each other. A star marks what is adsorbed. Energies are electronic, with no zero-point energy unless they say so. PET-MAD ran with D3 dispersion. A covered cell keeps its whole layer, and no barrier to getting through that is counted. Against 15 barriers of small molecules on Ru, Rh, Ir and NiAl, derived from measurements (three are those of functionals that match molecular beams, one of them RPBE), the mean absolute error was 0.41 eV (46% of the mean size) in rev-vdW-DF2, 0.50 (55%) in r²SCAN+rVV10, 0.35 (39%) in optB88-vdW and 0.16 (18%) in RPBE. On average rev-vdW-DF2 put the 7 from the gas 0.56 eV (77%) too low, the 5 splittings on the surface 0.29 eV (31%) too low and the 3 recombinations 0.28 eV (22%) too high. In rev-vdW-DF2, 29 differences between them of over 0.2 eV (0.87 on average) were 58% off, and 86% had the right sign. So rev-vdW-DF2 missed our pass mark (0.2 eV and 25%, with differences under 50% off and 85% right in sign). RPBE met it. Trends between faces are barely tested. No measured case had a halogen, a precursor or a large ligand, or was on Mo or a silicide. That check is of clean faces. Among spectators only two values were checked, water's binding among O on Ru and CO's barrier to burning among O on Rh (with 0.44 of a layer, against the measured 0.5), and the mean absolute error was 0.18 eV (20% of the mean size) in rev-vdW-DF2, 0.33 (37%) in r²SCAN+rVV10, 0.18 (21%) in optB88-vdW and 0.27 (30%) in RPBE. These are too few for a pass."], "members": [{"member": "none", "rev-vdW-DF2": 1.89, "r²SCAN+rVV10": 1.9, "optB88-vdW": 1.92, "RPBE": 1.62}, {"member": "H*, 24 in the cell, or 17.1 a nm²", "note": "Its own record lists doubts. ", "r²SCAN+rVV10": 2.41, "optB88-vdW": 2.36, "RPBE": 2.88}]}]}